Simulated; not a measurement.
{"step": "NH3* + O* → NH2* + OH*", "face": "HfSi(210)", "about": "Part of a network of reactions for the thermal atomic layer deposition of HfSi on itself. The slab was cut from the crystal at rev-vdW-DF2's lattice (a = 6.878, b = 3.778, c = 5.234 Å), and is 6.0 Å thick, with its lowest 42% of atoms held and Si outermost. In rev-vdW-DF2 it had the lowest surface energy of 39 endings of 9 low-index faces that aren't polar, each in its smallest cell, at chemical potentials midway between those of the film's equilibria with its two neighbouring solids. In rev-vdW-DF2's tests of this slab with Cl, CO and an adatom, a finer k-mesh than the energies' moved an energy of adsorption by up to 0.004 eV (0.2%), a wider cell (where the site was the same) by 0.009 eV (0.5%), and more held layers by 0.07 eV (4.1%), where the percentages are of those energies' mean size.", "method": "Plane-wave PAW DFT in our DFT code. rev-vdW-DF2 made the structures and vibrations, from starts that learned potentials proposed, and r²SCAN+rVV10, optB88-vdW and RPBE are single points on those structures. optB88-vdW is close kin to rev-vdW-DF2, so their agreement shows little, and RPBE has no dispersion, so it binds large fragments too weakly. A star marks what is adsorbed. Each fragment is alone in its cell on a clean face, where a film that grows is crowded and rough. Energies are electronic, with no zero-point energy unless they say so. The slab is Hf24Si24, with its lowest 20 atoms held, in a cell of 1.07 nm² by 22.5 Å, with a dipole correction. Its k-mesh is 2×2 shifted for structures and 3×3 for energies, which are extrapolated from a Gaussian smearing of 0.2 eV. Each energy had a search for lower electronic states. rev-vdW-DF2's also tested for a magnet, and the other methods have spin only where it found one. Wavenumbers are with the slab held still, so by the reduced mass the stretch of a bond to one of its atoms is too low, by up to about half where that atom is much the lighter. Reactants and products are each at their lowest found, and apart, from runs that aren't among those timed here. Atoms count as bonded within 1.22 times the sum of their covalent radii plus 0.1 Å, and hollows of different stacking aren't told apart.", "search": "The learned potential PET-MAD began 18 scans and 40 guesses with the bonds half made, and refined the lowest, which it also tried at 24 other places. Another learned potential climbed from 32 copies of the lowest tops. DFT tried 3 of the lowest paths, and a lower one may exist. Moves between sites and conformers are taken to be faster than the step. One calculator jumped between all these structures, which is the likely cause of any warning on its trajectory's energy.", "known_errors": ["Against 15 barriers of small molecules on Ru, Rh, Ir and NiAl, derived from measurements (three are those of functionals that match molecular beams, one of them RPBE), the mean absolute error was 0.41 eV (46% of the mean size) in rev-vdW-DF2, 0.50 (55%) in r²SCAN+rVV10, 0.35 (39%) in optB88-vdW and 0.16 (18%) in RPBE. On average rev-vdW-DF2 put the 7 from the gas 0.56 eV (77%) too low, the 5 splittings on the surface 0.29 eV (31%) too low and the 3 recombinations 0.28 eV (22%) too high. In rev-vdW-DF2, 29 differences between them of over 0.2 eV (0.87 on average) were 58% off, and 86% had the right sign. So rev-vdW-DF2 missed our pass mark (0.2 eV and 25%, with differences under 50% off and 85% right in sign). RPBE met it. Trends between faces are barely tested. No measured case had a halogen, a precursor or a large ligand, or was on Mo or a silicide.", "A random 162 steps were searched again on PET-MAD alone, about three times as hard and from another seed. In rev-vdW-DF2 its top was over 0.1 eV lower (about 14% of a typical barrier) in 24, and that much higher in 11. Only 10 of the lower ones were converged saddles that lead to the products, and those were at most 0.5 eV lower.", "As a test of the program alone, VASP made r²SCAN+rVV10 single points on the same structures for 1099 steps of smaller fragments without spin. Its barriers differed from our DFT code's by a mean 0.004 eV (0.6% of their mean size), and by at most 0.03."], "outcome": "The top is a saddle that was converged on DFT's forces, with a negative curvature along its mode. DFT relaxations from its two sides gave the structures before and after it. Those could stop at 0.05 eV/Å, so either may be a shelf and no true minimum.", "top_above_the_reactants_eV": {"rev-vdW-DF2": 1.38, "r²SCAN+rVV10": 1.53, "optB88-vdW": 1.37, "RPBE": 1.45, "range": "0.16 eV, 11% of their mean size (0.16 eV without RPBE)"}, "reaction_energy_eV": {"rev-vdW-DF2": 0.96, "r²SCAN+rVV10": 1.08, "optB88-vdW": 0.94, "RPBE": 0.92, "range": "0.16 eV, 16% of their mean size (0.14 eV without RPBE)", "signs": "agree"}, "rates": {"about": "By transition-state theory, at kT/h over the highest in free energy of the top and the two sides, with no tunnelling, diffusion or count of equivalent paths. Where two fragments meet, a constant is per site, and is to be multiplied by both coverages. The adsorbate's atoms vibrate harmonically on a rigid slab, with imaginary modes and those under 50 cm⁻¹ raised to that, which understates the entropy of what is loosely bound.", "°C": [200, 300, 400], "forward": {"rev-vdW-DF2_zero_point_change_to_the_top_eV": -0.16, "rev-vdW-DF2_prefactor_over_the_top_at_300_°C_per_s": "7.7e+11", "log10_rate_constant_per_s": {"rev-vdW-DF2": [-1.1, 1.2, 2.8], "r²SCAN+rVV10": [-2.7, -0.2, 1.6], "optB88-vdW": [-1.1, 1.2, 2.8], "RPBE": [-1.9, 0.5, 2.2], "range": [1.6, 1.4, 1.2], "range_without_RPBE": [1.6, 1.4, 1.2]}}, "backward": {"rev-vdW-DF2_zero_point_change_to_the_top_eV": -0.08, "rev-vdW-DF2_prefactor_over_the_top_at_300_°C_per_s": "8.7e+11", "log10_rate_constant_per_s": {"rev-vdW-DF2": [8.5, 9.0, 9.4], "r²SCAN+rVV10": [8.0, 8.7, 9.1], "optB88-vdW": [8.2, 8.8, 9.3], "RPBE": [7.2, 8.0, 8.5], "range": [1.3, 1.0, 0.9], "range_without_RPBE": [0.5, 0.3, 0.3]}}}, "in_rev-vdW-DF2": {"apart": {"NH3*": "N to 1 Hf", "O*": "O to 2 Hf and 1 Si", "NH2*": "N to 2 Hf", "OH*": "O to 1 Hf"}, "along_the_path": {"before": {"eV_against_the_top_on_the_structures_mesh": -1.04, "parting_N1–H4_Å": 1.02, "forming_H4–O5_Å": 3.39, "bonded": "N to 1 Hf; O to 2 Hf and 1 Si"}, "top": {"eV_against_the_top_on_the_structures_mesh": 0.0, "parting_N1–H4_Å": 1.44, "forming_H4–O5_Å": 1.16, "bonded": "N to 1 Hf; O to 2 Hf"}, "after": {"eV_against_the_top_on_the_structures_mesh": -0.14, "parting_N1–H4_Å": 2.32, "forming_H4–O5_Å": 0.99, "bonded": "N to 1 Hf; O to 2 Hf"}}, "at_the_top": {"bonds_to_the_slab_Å": {"N1–Hf(s)": [2.2], "O5–Hf(s)": [2.14, 2.15]}, "own_bonds_Å": {"N1–H2": 1.03, "N1–H3": 1.02, "H4–O5": 1.16}, "bader_charge_e": -1.25, "bader_charges_e": {"N1": -1.24, "H2": 0.35, "H3": 0.35, "H4": 0.54, "O5": -1.25}, "work_function_eV": {"clean": 4.4, "with_it": 4.17}, "d_band_centre_of_the_bonded_atoms_when_clean_eV": 1.4, "largest_move_of_a_slab_atom_Å": 0.37, "wavenumbers_cm-1": "897i 157 185 278 391 456 481 602 653 740 1317 1398 1485 3341 3429", "structure_Å": "N1 0.00 0.00 1.68; H2 0.73 0.06 2.40; H3 -0.86 -0.30 2.15; H4 -0.20 1.38 1.32; O5 -0.19 2.44 0.87; Hf(s) 0.51 -1.04 -0.18; Hf(s) 1.17 2.19 -0.77; Hf(s) -1.68 3.44 -0.29"}}, "run_times": ["a search for a fragment's poses with the learned potential PET-MAD (52 atoms): 248 s on 16 vCPUs (Intel Xeon).", "a search for a step's saddles with the learned potential PET-MAD (53 atoms): 644 s on 16 vCPUs (AMD EPYC).", "rev-vdW-DF2 search for a saddle and its ends in our DFT code, with the learned potential PET-MAD choosing the steps, 2 runs (53 atoms): 238 to 433 s each on 16 vCPUs (AMD EPYC).", "rev-vdW-DF2 relaxation of a slab in our DFT code (48 atoms): 69 s on 16 vCPUs (Intel Xeon).", "rev-vdW-DF2 single point on a slab in our DFT code, with a search for lower electronic states, 3 runs (48 to 53 atoms): 25 to 637 s each on 16 vCPUs (Intel Xeon).", "r²SCAN+rVV10 single point on a slab in our DFT code, with a search for lower electronic states, 2 runs (48 to 53 atoms): 90 to 313 s each on 16 vCPUs (AMD EPYC, Intel Xeon).", "optB88-vdW single point on a slab in our DFT code, with a search for lower electronic states, 2 runs (48 to 53 atoms): 50 s each on 16 vCPUs (AMD EPYC).", "RPBE single point on a slab in our DFT code, with a search for lower electronic states, 2 runs (48 to 53 atoms): 24 to 45 s each on 16 vCPUs (AMD EPYC, Intel Xeon).", "searches for saddles and their ends with a learned potential, and not DFT (53 atoms): 8 s on one shared H100.", "rev-vdW-DF2 force constants of an adsorbate by finite differences in our DFT code (53 atoms): 634 s on 16 vCPUs (Intel Xeon)."]}